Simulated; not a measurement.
{"material": "MoSi₂N₄ on PtSe₂", "family": "stacked monolayers of unlike semiconductors", "design": {"first": "PtSe2", "second": "MoSi2N4"}, "what": "The band offsets of one monolayer on another. The barrier for an electron is the second sheet's conduction edge less the first's, and for a hole the first's valence edge less the second's. Where a sheet's two faces are of different elements, the one named last faces the other sheet. A polar sheet's free structure may be given either way up. No sheet's stability was tested. Structures are Cartesian, in Å.", "method": "The programs are VASP 6.6.1 (our patched build r9) and our DFT code, both without spin polarisation. Each free sheet is relaxed in r²SCAN+rVV10 in VASP, within its structure type, after a rough relaxation in PBEsol. Its band edges against the vacuum are from HSE06 in VASP, plus a shift by spin–orbit coupling. Its r²SCAN edges, which are given for comparison, are also VASP's, without the coupling. For PtSe₂, the spin–orbit shift is from r²SCAN in VASP. For MoSi₂N₄, the spin–orbit shift is from r²SCAN in VASP. A slightly strained common cell gives the spacing, the binding and the dipole that joining makes, which is added to the offsets. The stack is relaxed in r²SCAN+rVV10 in VASP, with no dipole correction, and then in our DFT code, with a dipole correction, to forces of 0.03 eV/Å. Its binding and dipole are from single points in r²SCAN+rVV10 in our DFT code, with a dipole correction and without spin–orbit coupling. The common cell stands for a twisted or incommensurate stack, on which the spacing and binding depend. The sheets' mixing of states and screening of each other are left out, as are excitons, and an alloy is one ordered cell. The check against measurements used only VASP, with spin–orbit shifts from r²SCAN, so the steps in our DFT code are untested against measurement.", "check_against_measurements": {"summary": "No barrier for electrons was scored against a measurement in this family. Five between dichalcogenides of Mo, W or Pt were missed by 0.07 eV on average (Baranowski 2017, Li 2021, Catanzaro 2023, Zhao 2024, Zhang 2025). The one that was found for another sheet, from MoS₂ into BN, is converted from two measurements for holes that disagree (Xing 2020, Huberich 2026), and the calculation is 1.3 eV under their mean. The barrier for holes failed its check, mostly through doubtful measurements that it missed by up to 2.8 eV, as from WSe₂ into SnS₂ (Zribi 2019). It was 0.4 to 0.5 eV too small into BN from three dichalcogenides (Ulstrup 2019, Sushko 2020, Magorrian 2022), and 0.4 too large from MoSe₂ into PbI₂ (Xiao 2020). From WS₂ into GaS it is 0.97 eV, against 0.58 for stoichiometric GaS and 0.92 for a sulphur-poor film (Lu 2021). The least change below is a guess from those misses. No binding energy was checked.", "properties": {"barrier for electrons": {"bar": "unchecked", "least_change_taken_as_resolved": "0.6 eV"}}, "failed": {"barrier for holes": "an error in a change of 1.12 eV, against a bar of 0.35 and 1.07 for predicting no change, mostly through three doubtful measurements among nine"}}, "caution": "Some of these results are doubtful; see the notes after them.", "first": {"name": "PtSe2", "formula": "PtSe2", "structure_type": "octahedra, like CdI₂", "edges_against_the_facing_vacuum_eV": {"r2SCAN": {"valence": -5.928, "conduction": -4.34}, "HSE06": {"valence": -6.099, "conduction": -4.167}, "HSE06_with_spin_orbit_shift": {"valence": -5.895, "conduction": -4.154}}, "edges_in_this_cell's_zone": ["Γ", "0.49 Å⁻¹ from Γ"], "gap_eV": 1.741, "least_direct_gap_eV": 2.075, "vacuum_rise_from_far_to_facing_side_eV": 0.0, "before_relaxing": {"symbols": ["Se", "Pt", "Se"], "cell": [[3.6608, 0.0, 0.0], [-1.8304, 3.170346, 0.0], [0.0, 0.0, 16.888908]], "positions": [[-0.0, 2.113564, 7.0], [0.0, 0.0, 8.444454], [1.8304, 1.056782, 9.888908]]}, "relaxed": {"symbols": ["Se", "Pt", "Se"], "cell": [[3.688999, 0.0, 0.0], [-1.844499, 3.194767, 0.0], [0.0, 0.0, 16.65252]], "positions": [[-0.0, 2.129845, 7.0], [-0.0, 0.0, 8.32626], [1.844499, 1.064922, 9.65252]]}}, "second": {"name": "MoSi2N4", "formula": "MoSi2N4", "structure_type": "seven planes, like MoSi₂N₄", "edges_against_the_facing_vacuum_eV": {"r2SCAN": {"valence": -5.444, "conduction": -3.516}, "HSE06": {"valence": -5.892, "conduction": -3.493}, "HSE06_with_spin_orbit_shift": {"valence": -5.893, "conduction": -3.497}}, "edges_in_this_cell's_zone": ["Γ", "K"], "gap_eV": 2.396, "least_direct_gap_eV": 2.538, "vacuum_rise_from_far_to_facing_side_eV": -0.0, "before_relaxing": {"symbols": ["N", "Si", "N", "Mo", "N", "Si", "N"], "cell": [[2.9484, 0.0, 0.0], [-1.4742, 2.553389, 0.0], [0.0, 0.0, 21.283563]], "positions": [[1.4742, 0.85113, 7.0], [0.0, 1.70226, 7.643982], [0.0, 1.70226, 9.463982], [0.0, 0.0, 10.641782], [0.0, 1.70226, 11.819581], [0.0, 1.70226, 13.639581], [1.4742, 0.85113, 14.283563]]}, "relaxed": {"symbols": ["N", "Si", "N", "Mo", "N", "Si", "N"], "cell": [[2.891217, 0.0, 0.0], [-1.445609, 2.503867, 0.0], [0.0, 0.0, 20.957404]], "positions": [[1.445609, 0.834622, 7.0], [0.0, 1.669245, 7.495911], [0.0, 1.669245, 9.231317], [0.0, -0.0, 10.478702], [0.0, 1.669245, 11.726088], [0.0, 1.669245, 13.461494], [1.445609, 0.834622, 13.957404]]}}, "alignment": "type I, with both carriers lowest in PtSe₂", "barriers_from_first_into_second_eV": {"electron": 0.475, "hole": 0.18}, "stack": {"principal_strains": [[0.0186, 0.0186], [-0.0176, -0.0176]], "spacing_A": 3.364, "rigid_binding_meV_per_A2": 16.41, "rise_of_second_sheet_by_the_dipole_eV": -0.183, "before_relaxing": {"symbols": ["Se", "Pt", "Se", "Se", "Pt", "Se", "Se", "Pt", "Se", "Se", "Pt", "Se", "N", "Si", "N", "Mo", "N", "Si", "N", "N", "Si", "N", "Mo", "N", "Si", "N", "N", "Si", "N", "Mo", "N", "Si", "N", "N", "Si", "N", "Mo", "N", "Si", "N", "N", "Si", "N", "Mo", "N", "Si", "N", "N", "Si", "N", "Mo", "N", "Si", "N", "N", "Si", "N", "Mo", "N", "Si", "N"], "cell": [[7.514945, 0.0, 0.0], [-3.757472, 6.508134, 0.0], [0.0, 0.0, 26.741924]], "positions": [[-0.0, 2.169378, 7.0], [0.0, 0.0, 8.32626], [1.878735, 1.084689, 9.65252], [-1.878737, 5.423445, 7.0], [-1.878736, 3.254067, 8.32626], [-1e-06, 4.338755, 9.65252], [3.757472, 2.169378, 7.0], [3.757472, 0.0, 8.32626], [5.636208, 1.084689, 9.65252], [1.878736, 5.423445, 7.0], [1.878736, 3.254067, 8.32626], [3.757472, 4.338755, 9.65252], [4.067472, 2.339379, 19.741924], [4.604254, 0.789822, 19.246013], [4.604254, 0.789822, 17.510607], [5.677818, 2.029467, 16.263222], [4.604254, 0.789822, 15.015836], [4.604254, 0.789822, 13.28043], [4.067472, 2.339379, 12.78452], [1.920345, 4.198845, 19.741924], [2.457127, 2.649289, 19.246013], [2.457127, 2.649289, 17.510607], [3.530691, 3.888934, 16.263222], [2.457127, 2.649289, 15.015836], [2.457127, 2.649289, 13.28043], [1.920345, 4.198845, 12.78452], [1.383563, 1.409645, 19.741924], [-1.837128, 6.368223, 19.246013], [-1.837128, 6.368223, 17.510607], [2.993909, 1.099733, 16.263222], [-1.837128, 6.368223, 15.015836], [-1.837128, 6.368223, 13.28043], [1.383563, 1.409645, 12.78452], [-0.226782, 6.058312, 19.741924], [0.309999, 4.508756, 19.246013], [0.309999, 4.508756, 17.510607], [1.383563, 5.7484, 16.263222], [0.309999, 4.508756, 15.015836], [0.309999, 4.508756, 13.28043], [-0.226782, 6.058312, 12.78452], [-0.763564, 3.269112, 19.741924], [-0.226782, 1.719556, 19.246013], [-0.226782, 1.719556, 17.510607], [0.846782, 2.9592, 16.263222], [-0.226782, 1.719556, 15.015836], [-0.226782, 1.719556, 13.28043], [-0.763564, 3.269112, 12.78452], [6.214599, 0.479912, 19.741924], [2.993908, 5.438489, 19.246013], [2.993908, 5.438489, 17.510607], [0.31, 0.17, 16.263222], [2.993908, 5.438489, 15.015836], [2.993908, 5.438489, 13.28043], [6.214599, 0.479912, 12.78452], [4.604254, 5.128579, 19.741924], [5.141035, 3.579022, 19.246013], [5.141035, 3.579022, 17.510607], [-1.300345, 4.818667, 16.263222], [5.141035, 3.579022, 15.015836], [5.141035, 3.579022, 13.28043], [4.604254, 5.128579, 12.78452]]}, "relaxed": {"symbols": ["Se", "Pt", "Se", "Se", "Pt", "Se", "Se", "Pt", "Se", "Se", "Pt", "Se", "N", "Si", "N", "Mo", "N", "Si", "N", "N", "Si", "N", "Mo", "N", "Si", "N", "N", "Si", "N", "Mo", "N", "Si", "N", "N", "Si", "N", "Mo", "N", "Si", "N", "N", "Si", "N", "Mo", "N", "Si", "N", "N", "Si", "N", "Mo", "N", "Si", "N", "N", "Si", "N", "Mo", "N", "Si", "N"], "cell": [[7.514945, 0.0, 0.0], [-3.757472, 6.508134, 0.0], [0.0, 0.0, 27.031797]], "positions": [[0.057864, 2.229255, 7.070667], [0.060041, 0.060957, 8.358696], [1.946671, 1.142315, 9.636079], [-1.820402, 5.485917, 7.069575], [-1.81947, 3.316755, 8.355767], [0.062049, 4.402853, 9.640186], [3.818684, 2.232674, 7.067345], [3.819373, 0.061491, 8.350016], [5.692815, 1.150752, 9.638179], [1.942705, 5.483194, 7.068997], [1.938932, 3.314299, 8.353761], [3.812287, 4.39639, 9.640105], [4.052723, 2.32437, 20.013029], [4.589461, 0.774766, 19.496427], [4.589265, 0.774326, 17.764916], [5.662449, 2.01428, 16.50729], [4.588567, 0.775384, 15.247242], [4.58934, 0.77487, 13.515354], [4.051932, 2.324372, 12.99656], [1.90546, 4.183789, 20.013097], [2.442281, 2.634214, 19.496553], [2.442174, 2.634471, 17.765168], [3.516238, 3.873816, 16.507287], [2.443323, 2.635383, 15.248393], [2.442396, 2.635259, 13.517182], [1.906652, 4.184025, 12.997556], [1.368841, 1.394498, 20.013417], [-1.851825, 6.353117, 19.496578], [-1.851556, 6.352799, 17.765142], [2.979128, 1.084979, 16.506912], [-1.851067, 6.353277, 15.250004], [-1.851038, 6.354464, 13.51966], [1.366353, 1.396014, 13.011775], [-0.241463, 6.043211, 20.013133], [0.295292, 4.493773, 19.495997], [0.295251, 4.493909, 17.764297], [1.368409, 5.733247, 16.505477], [0.295136, 4.493708, 15.244636], [0.29481, 4.493675, 13.51121], [-0.242256, 6.04499, 12.997224], [-0.778235, 3.254311, 20.013194], [-0.241527, 1.704592, 19.496818], [-0.241521, 1.70483, 17.765484], [0.832076, 2.944763, 16.506344], [-0.242685, 1.704878, 15.251688], [-0.242898, 1.704205, 13.522302], [-0.779654, 3.25139, 13.000209], [6.199749, 0.464965, 20.013434], [2.979017, 5.423514, 19.496637], [2.978676, 5.423439, 17.765164], [0.295293, 0.154776, 16.507628], [2.979703, 5.42221, 15.249375], [2.980456, 5.422162, 13.518678], [6.201483, 0.46273, 13.008407], [-2.925553, 5.113615, 20.013301], [5.126302, 3.564084, 19.496575], [5.12656, 3.564081, 17.765148], [-1.314768, 4.803179, 16.505886], [5.125867, 3.563012, 15.247573], [5.126027, 3.563449, 13.515855], [-2.922881, 5.115241, 13.005158]]}}, "notes_on_the_results": {"warnings": ["One barrier is too near zero for this method to settle the type of alignment."]}, "run_times": ["relaxation in r²SCAN+rVV10, in our DFT code (61 atoms): 73 s on 8 vCPUs (AMD EPYC).", "single point in r²SCAN+rVV10, in our DFT code, 3 runs (12 to 61 atoms): 13 to 38 s each on 8 vCPUs (AMD EPYC)."]}